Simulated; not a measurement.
{"series": "β-Hydride elimination from nPr in M(nPr)4, in the gas", "what_changes": "the central atom, M", "about": "These values are gathered from the members' own records, and the series may have further members that aren't given here. A pair of members is compared in the methods that have both. The methods disagree on it if two put it in opposite orders, each by more than any stated margin, and it's otherwise too close to tell if one is within that margin. Signs are counted likewise. A percentage is null where the mean size is within the margin. Agreement between methods doesn't show that they're right.", "quantities": [{"quantity": "the reaction's enthalpy at 298 K, in kJ/mol", "methods_and_checks": ["Single points, in Gaussian bases, on PBE0-D3(BJ) structures, with shared vibrational and spin–orbit terms. CCSD(T) is in a triple-zeta basis, with MP2's correction to quadruple zeta. A member may never have been made. The check that follows covers only the members that are marked as within it. On 16 measured enthalpies of reductive elimination (of H2, CH4, SiH4 or a halogen, mostly from groups 13 and 14), ωB97M-V is off by a mean of 11 kJ/mol (3.7%), and passes the marks that were set beforehand."], "members": [{"member": "Ti(nPr)4", "ωB97M-V": 118.4, "PBE0-D3(BJ)": 132.9, "r²SCAN-D4": 125.7, "ωB97M(2)": 123.4, "CCSD(T)": 122.2}, {"member": "Zr(nPr)4", "ωB97M-V": 111.1, "PBE0-D3(BJ)": 120.5, "r²SCAN-D4": 114.4, "ωB97M(2)": 112.6, "CCSD(T)": 111.2}, {"member": "Hf(nPr)4", "ωB97M-V": 117.7, "PBE0-D3(BJ)": 128.6, "r²SCAN-D4": 121.6, "ωB97M(2)": 122.3, "CCSD(T)": 117.9}, {"member": "V(nPr)4", "ωB97M-V": 120.3, "PBE0-D3(BJ)": 135.3, "r²SCAN-D4": 128.6, "ωB97M(2)": 125.9}, {"member": "Si(nPr)4", "ωB97M-V": 119.6, "PBE0-D3(BJ)": 128.7, "r²SCAN-D4": 119.4, "ωB97M(2)": 119.3, "CCSD(T)": 115.7}, {"member": "Ge(nPr)4", "ωB97M-V": 107.4, "PBE0-D3(BJ)": 116.7, "r²SCAN-D4": 106.9, "ωB97M(2)": 109.4, "CCSD(T)": 107.2}, {"member": "Sn(nPr)4", "ωB97M-V": 103.5, "PBE0-D3(BJ)": 111.4, "r²SCAN-D4": 101.6, "ωB97M(2)": 104.5, "CCSD(T)": 103.3}], "agreement": {"margin": 4.0, "all methods": {"on_each_member's_sign": {"agree": 7, "disagree": 0}, "on_each_pair's_order": {"agree": 13, "disagree": 0, "too_close_to_tell": 8}}, "PBE0-D3(BJ) against ωB97M-V": {"on_each_member's_sign": {"agree": 7, "disagree": 0}, "on_each_pair's_order": {"agree": 13, "disagree": 0, "too_close_to_tell": 8}, "mean_difference": 10.9, "mean_absolute_difference_as_percent_of_the_mean_size": 9.5, "mean_absolute_difference_in_changes_between_members_as_percent_of_their_mean_size": 41.0}, "r²SCAN-D4 against ωB97M-V": {"on_each_member's_sign": {"agree": 7, "disagree": 0}, "on_each_pair's_order": {"agree": 13, "disagree": 0, "too_close_to_tell": 8}, "mean_difference": 2.89, "mean_absolute_difference_as_percent_of_the_mean_size": 3.2, "mean_absolute_difference_in_changes_between_members_as_percent_of_their_mean_size": 61.3}, "ωB97M(2) against ωB97M-V": {"on_each_member's_sign": {"agree": 7, "disagree": 0}, "on_each_pair's_order": {"agree": 13, "disagree": 0, "too_close_to_tell": 8}, "mean_difference": 2.77, "mean_absolute_difference_as_percent_of_the_mean_size": 2.5, "mean_absolute_difference_in_changes_between_members_as_percent_of_their_mean_size": 35.1}, "CCSD(T) against ωB97M-V": {"on_each_member's_sign": {"agree": 6, "disagree": 0}, "on_each_pair's_order": {"agree": 10, "disagree": 0, "too_close_to_tell": 5}, "mean_difference": -0.0333, "mean_absolute_difference_as_percent_of_the_mean_size": 1.2, "mean_absolute_difference_in_changes_between_members_as_percent_of_their_mean_size": 33.3}}}, {"quantity": "the saddle point's enthalpy over the separate reactants at 298 K, in kJ/mol", "methods_and_checks": ["Single points, in Gaussian bases, on PBE0-D3(BJ) structures, with shared vibrational and spin–orbit terms. CCSD(T) is in a triple-zeta basis, with MP2's correction to quadruple zeta. A member may never have been made. The check that follows covers only the members that are marked as within it. A check on 9 measured activation energies (of β-hydride elimination from alkyls of B, Al and Ga, and of the decay of SiH4, Si2H6 and GeH4) missed its marks, as only 5 gave a saddle in PBE0. With ωB97M-V added for such saddles, 9 of the same cases give one, and ωB97M-V is off by a mean of 10 kJ/mol (6.3%), and most on Si2H6, whose saddle lies under its products. Its changes between like molecules are 83% off, and too few are clear for a verdict."], "members": [{"member": "Ti(nPr)4", "note": "PBE0-D3(BJ) gave no saddle here that could be followed down to both sides, so for this barrier the structures and vibrations of the saddle and the reactants are ωB97M-V's. In enthalpy the saddle lies below the separate products, so parting those takes more than this barrier.", "ωB97M-V": 109.7, "PBE0-D3(BJ)": 116.0, "r²SCAN-D4": 112.3, "ωB97M(2)": 109.1, "CCSD(T)": 106.9}, {"member": "Zr(nPr)4", "note": "PBE0-D3(BJ) gave no saddle here that could be followed down to both sides, so for this barrier the structures and vibrations of the saddle and the reactants are ωB97M-V's. In enthalpy the saddle lies below the separate products, so parting those takes more than this barrier.", "ωB97M-V": 87.2, "PBE0-D3(BJ)": 93.9, "r²SCAN-D4": 87.7, "ωB97M(2)": 87.4, "CCSD(T)": 87.4}, {"member": "Hf(nPr)4", "note": "In enthalpy the saddle lies below the separate products, so parting those takes more than this barrier.", "ωB97M-V": 107.7, "PBE0-D3(BJ)": 114.4, "r²SCAN-D4": 107.7, "ωB97M(2)": 107.7, "CCSD(T)": 107.5}, {"member": "Si(nPr)4", "ωB97M-V": 343.3, "PBE0-D3(BJ)": 335.6, "r²SCAN-D4": 327.4, "ωB97M(2)": 348.2, "CCSD(T)": 348.4}, {"member": "Ge(nPr)4", "ωB97M-V": 356.2, "PBE0-D3(BJ)": 347.2, "r²SCAN-D4": 338.3, "ωB97M(2)": 362.4, "CCSD(T)": 363.8}, {"member": "Sn(nPr)4", "ωB97M-V": 302.5, "PBE0-D3(BJ)": 292.0, "r²SCAN-D4": 277.7, "ωB97M(2)": 305.7, "CCSD(T)": 305.7}], "agreement": {"margin": 4.0, "all methods": {"on_each_member's_sign": {"agree": 6, "disagree": 0}, "on_each_pair's_order": {"agree": 14, "disagree": 0, "too_close_to_tell": 1}}, "PBE0-D3(BJ) against ωB97M-V": {"on_each_member's_sign": {"agree": 6, "disagree": 0}, "on_each_pair's_order": {"agree": 14, "disagree": 0, "too_close_to_tell": 1}, "mean_difference": -1.25, "mean_absolute_difference_as_percent_of_the_mean_size": 3.6, "mean_absolute_difference_in_changes_between_members_as_percent_of_their_mean_size": 6.6}, "r²SCAN-D4 against ωB97M-V": {"on_each_member's_sign": {"agree": 6, "disagree": 0}, "on_each_pair's_order": {"agree": 14, "disagree": 0, "too_close_to_tell": 1}, "mean_difference": -9.25, "mean_absolute_difference_as_percent_of_the_mean_size": 4.7, "mean_absolute_difference_in_changes_between_members_as_percent_of_their_mean_size": 9.3}, "ωB97M(2) against ωB97M-V": {"on_each_member's_sign": {"agree": 6, "disagree": 0}, "on_each_pair's_order": {"agree": 14, "disagree": 0, "too_close_to_tell": 1}, "mean_difference": 2.32, "mean_absolute_difference_as_percent_of_the_mean_size": 1.2, "mean_absolute_difference_in_changes_between_members_as_percent_of_their_mean_size": 2.3}, "CCSD(T) against ωB97M-V": {"on_each_member's_sign": {"agree": 6, "disagree": 0}, "on_each_pair's_order": {"agree": 14, "disagree": 0, "too_close_to_tell": 1}, "mean_difference": 2.18, "mean_absolute_difference_as_percent_of_the_mean_size": 1.5, "mean_absolute_difference_in_changes_between_members_as_percent_of_their_mean_size": 3.2}}}]}